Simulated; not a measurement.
{"formula": "PbS", "space_group": "Fm-3m", "property": "sound speeds, the Debye temperature, and rough estimates of the thermal conductivity", "method": {"name": "Christoffel's equation for sound, starting from the crystal as relaxed in PBEsol", "program": "dft", "run_in": "PBEsol", "by_quantity": ["Debye temperature, longitudinal speed of sound, transverse speed of sound: PBEsol, from the elastic constants"], "in_general": "The elastic constants, from strained cells in the ground state's own method, give the speeds and the Debye temperature. Cahill's model gives the conductivity of a glass, and Slack's formula a rough one for the crystal, with no scattering calculated and the anharmonicity guessed from Poisson's ratio. In our test on 51 measured crystals, with r²SCAN's elastic constants, Slack's was typically off by a factor of 2.6, either way. The ground state's own program gives the stresses. Our own scripts fit the elastic constants to them, and apply the published formulas."}, "values": {"longitudinal_sound_speed_of_a_polycrystal_in_km/s": 3.67, "shear_sound_speed_of_a_polycrystal_in_km/s": 2.06, "Debye_mean_of_the_sound_speeds_in_km/s": 2.2, "highest_sound_speed_in_any_direction_in_km/s": 4.39, "lowest_sound_speed_in_any_direction_in_km/s": 1.59, "acoustic_impedance_of_a_polycrystal_in_MRayl": 28.4, "Debye_temperature_from_the_elastic_constants_in_K": 222, "least_lattice_thermal_conductivity_at_300_K_by_Cahill's_model_in_W/(m_K)": 0.48, "lattice_thermal_conductivity_at_300_K_by_Slack's_formula_in_W/(m_K)": 10.1}, "structure": {"cell": {"a": 5.9}, "sites": [["Pb", "4a", 0, 0, 0], ["S", "4b", 0.5, 0.5, 0.5]], "relaxed_in": "PBEsol", "starting_structure": "a measured one from the Crystallography Open Database"}, "notes_on_the_results": {"notes": ["Sound, from the elastic constants by the DFT code's PBEsol: in a polycrystal 3.67 km/s lengthwise and 2.06 in shear, from a bulk modulus of 60.3 GPa, a shear modulus of 32.9 GPa and a density of 7.74 g/cm³. Its acoustic impedance is 28.4 MRayl.", "The three waves' speeds in km/s are 4.39, 1.59 and 1.59 along a. Over all directions they range from 1.59 to 4.39.", "Debye temperature: 222 K, from a mean speed of 2.20 km/s, which is over the single crystal's directions and weights the slowest waves most.", "Cahill's model gives 0.48 W/(m K) at 300 K for the conductivity that its lattice would have as a glass, which is roughly the least that it could have.", "Slack's formula gives 10 W/(m K) at 300 K, for 2 atoms in the primitive cell and a Grüneisen parameter of 1.60, which is only guessed from Poisson's ratio, 0.27. No scattering of phonons was calculated."]}, "run_times": {"this_calculation": ["PBEsol relaxation in a fixed cell for the elastic constants, 2 runs (2 atoms, 1,024 k-points, 1 step): 2 to 3 s each on 4 vCPUs (Intel Xeon)."]}}